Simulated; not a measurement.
{"formula": "Na2Eu2Ti3O10", "space_group": "I4/mmm", "property": "barrier to an atom's migration", "of": {"atom": "O", "mechanism": "interstitial", "path": "the easiest"}, "method": {"name": "a search for hops in the learned potential PET-OMat, which gave no path to be calculated in r²SCAN", "program": "UPET 0.3.1 and ASE 3.30", "known_error": "For self-interstitials in our tests, plain r²SCAN was within 0.06 eV of the measured barrier in four pure metals, and 0.8 eV above it in platinum."}, "notes": ["Within one search, any second potential only recalculates the energies, with no atom moved, and its figures aren't given here.", "The remaining notes are on the crystal's structure and ground state.", "r²SCAN can make the volume of a compound of divalent Eu 5% too small. It also binds trivalent Eu too weakly, by about 0.6 eV for each Eu atom beyond its usual error, in our test against measurement.", "r²SCAN can choose the wrong magnetic order in a metal."], "caution": "Some of these results are doubtful; see the notes after them.", "structure": {"cell": {"a": 3.82, "c": 28.251}, "sites": [["Na", "4e", 0, 0, 0.2885], ["Eu", "4e", 0, 0, 0.4248], ["Ti", "2a", 0, 0, 0], ["Ti", "4e", 0, 0, 0.1463], ["O", "4c", 0, 0.5, 0], ["O", "4e", 0, 0, 0.0674], ["O", "4e", 0, 0, 0.208], ["O", "8g", 0, 0.5, 0.1317]], "relaxed_in": "r²SCAN", "starting_structure": "a calculated one from the Materials Project"}, "values": {"barrier_eV": null}, "ground_state": {"method": "r²SCAN", "program": "dft", "energy_above_hull_meV_per_atom": 59, "magnetic_order": "ferromagnetic", "kind_of_order_is_decided_in_this_method": false}, "notes_on_the_results": {"notes": ["No barrier is given, since the perfect crystal is unstable in the learned potential PET-OMat: relaxed from small random shifts, its atoms end up to 0.5 Å from their sites, and its energy falls by 31 meV per atom, which is too far for the search to follow hops between those sites. That rests on structures that the potential relaxed and DFT didn't.", "The remaining notes are on the crystal's structure and ground state.", "Its Eu has a moment of about 6 μB, which marks it as trivalent, or nearly so. The real trivalent ion has no moment in its ground state, since its orbital moment, which is left out here, cancels its spin. r²SCAN also puts its one empty majority-spin 4f level at or just above the Fermi level, which closes any real gap or makes it far too narrow.", "The magnetic order is undecided, since the lowest states are too close to rank with confidence.", "r²SCAN puts europium's filled 4f states too high, which often closes a gap, and then makes its magnetic order unreliable. In that functional the crystal's electrons nearly fill whole bands, so the real one may well be a semiconductor."]}, "run_times": {"this_property": ["The learned potential PET-OMat, relaxations and nudged elastic bands for an interstitial's hops, unfinished (69 atoms): 47 s on 16 vCPUs (AMD EPYC)."]}}